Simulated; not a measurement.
{"formula": "Sr5CaZn6", "space_group": "Cmmm", "property": "Bader charges", "method": {"name": "r²SCAN, with Bader's analysis of the density", "program": "our DFT code", "known_error": "In our tests on over 100 crystals, our DFT code's and VASP's mean charges of an element differed by 0.01 e in the median, and by about 0.3 e at most, in perchlorates, where our DFT code's match a calculation with all the electrons."}, "notes": ["A Bader charge is not an oxidation state: in a salt it's usually smaller, and in an alloy it also counts how the atoms share the space.", "Our own script averages the atoms' charges, and gives any maximum of the density on a bond between two like atoms of a non-metal or metalloid to those atoms.", "Electrons between the atoms, as in an electride, count as an atom's unless the density has a maximum there."], "values": {"mean_charges_e": {"Sr": 1.23, "Ca": 1.29, "Zn": -1.24}, "mean_basin_volumes_Å3": {"Sr": 21.8, "Ca": 16.5, "Zn": 35.9}}, "structure": {"cell": {"a": 5.439, "b": 16.335, "c": 7.675}, "sites": [["Sr", "2a", 0, 0, 0], ["Sr", "4i", 0, 0.3321, 0], ["Sr", "4j", 0, 0.3336, 0.5], ["Ca", "2d", 0, 0, 0.5], ["Zn", "4l", 0, 0.5, 0.2623], ["Zn", "8n", 0, 0.1624, 0.2574]], "relaxed_in": "r²SCAN", "starting_structure": "a calculated one from the Alexandria database"}, "ground_state": {"method": "r²SCAN", "program": "our DFT code", "energy_above_hull_meV_per_atom": 47, "magnetic_order": "none"}, "repeats": [{"of": "Bader's analysis", "report": ["The program critic2 divided VASP's r²SCAN density of our DFT code's structure among the atoms by Bader's method.", "Bader charges, in e, as each element's mean: Sr +1.22, Ca +1.29 and Zn −1.23."]}], "run_times": {"this_property": ["Our DFT code, r²SCAN single point with Bader charges (12 atoms, 270 k-points): 13 s on 16 vCPUs (AMD EPYC)."]}}